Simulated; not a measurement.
{"formula": "PbGd2F8", "space_group": "C2/m", "property": "band gap", "method": {"name": "HSE06, without phonons or spin–orbit coupling, but for the values that name the coupling", "program": "dft", "known_error": "In our tests on ten halides of Tl or Pb, HSE06 without spin–orbit coupling missed the measured gap by 0.3 eV on average, either way."}, "notes": ["That is with the moments along c, and is only an estimate, since a magnet's band edges may be other states in the two methods.", "Coordinates of k are in the reciprocal axes of the conventional cell.", "The remaining notes are on the crystal's structure and ground state.", "r²SCAN can choose the wrong magnetic order, or give one to a crystal that really has none."], "caution": "The crystal's structure or ground state is in some doubt; see the notes after the results.", "values": {"band_gap_eV": 7.27, "gap_type": "indirect", "valence_top_at": "zone-boundary point k = (0, 1, 0)", "conduction_bottom_at": "zone-boundary point k = (0, 0, 0.5)", "least_direct_gap_eV": 7.38, "least_direct_gap_at": "zone-boundary point k = (0, 0, 0.5)", "band_gap_with_spin_orbit_eV": 6.56}, "structure": {"cell": {"a": 7.014, "b": 10.435, "c": 4.283, "beta": 102.13}, "sites": [["Pb", "2a", 0, 0, 0], ["Gd", "4h", 0, 0.3215, 0.5], ["F", "4g", 0, 0.246, 0], ["F", "4i", 0.3782, 0, 0.2049], ["F", "8j", 0.1893, 0.1357, 0.5733]], "relaxed_in": "r²SCAN", "starting_structure": "a calculated one, made by putting other elements into a structure from the Materials Project or the Crystallography Open Database and relaxing it with the learned potential PET-OMat"}, "ground_state": {"method": "r²SCAN", "program": "dft", "energy_above_hull_meV_per_atom": 27, "band_gap_eV": 6.17, "band_gap_with_spin_orbit_eV": 5.46, "magnetic_order": "antiferromagnetic", "kind_of_order_is_decided_in_this_method": false}, "notes_on_the_results": {"notes": ["The gap with spin–orbit coupling is HSE06's, less the 0.71 eV that the coupling takes from the gap in r²SCAN on this structure.", "The remaining notes are on the crystal's structure and ground state.", "The magnetic order is undecided, since the lowest states are too close to rank with confidence.", "The gap depends on the order: in r²SCAN and on the same k-points, another state, with a net moment of 14.0 μB per formula unit, has a gap that is 0.11 eV narrower."]}, "run_times": {"this_property": ["HSE06 single point with band energies (11 atoms, 36 k-points, bands at 8 k-points, spin-polarised): 53 s on 16 vCPUs (Intel Xeon)."]}}